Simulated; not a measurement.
{"formula": "ZrTiPd2", "space_group": "P2_1/m", "property": "plasma frequency and Fermi velocity", "method": {"name": "r²SCAN", "program": "The DFT code and BoltzTraP2 26.3.1", "known_error": "In our tests on 28 metals, its plasma frequencies missed the measured ones by 13% in the median and were mostly too high, most of all in the magnets Fe and FeSn, at 1.7 and 2.6 times the measured."}, "notes": ["BoltzTraP2 interpolated the bands from 1540 irreducible k-points. The sums over the Fermi surface are at 300 K, without spin–orbit coupling. The plasma frequency is Drude's, unscreened. All electrons are taken to have one mean free path λ, which isn't calculated. Correlations that make electrons heavier are left out.", "These are the figures of the magnetic order that is given, and can change much with that order.", "The remaining notes are on the crystal's structure and ground state.", "r²SCAN can give a metal moments that are too large, or that the real one lacks, and can choose the wrong order."], "values": {"plasma_frequency_eV": 3.13, "rms_fermi_velocity_1e5_m_per_s": 2.85, "resistivity_times_mean_free_path_1e-16_ohm_m2": 15.3, "lowest_plasma_frequency_eV": 2.58, "highest_plasma_frequency_eV": 3.91, "resistivity_times_mean_free_path_along_best_axis_1e-16_ohm_m2": 10.1, "resistivity_times_mean_free_path_along_worst_axis_1e-16_ohm_m2": 22.0}, "structure": {"cell": {"a": 5.613, "b": 4.65, "c": 5.813, "beta": 116.18}, "sites": [["Zr", "2e", 0.2012, 0.25, 0.3819], ["Ti", "2e", 0.2097, 0.25, 0.8876], ["Pd", "2e", 0.6758, 0.25, 0.3207], ["Pd", "2e", 0.6874, 0.25, 0.8415]], "relaxed_in": "r²SCAN", "starting_structure": "a calculated one from the Alexandria database"}, "ground_state": {"method": "r²SCAN", "program": "dft", "energy_above_hull_meV_per_atom": 53, "magnetic_order": "antiferromagnetic"}, "notes_on_the_results": {"notes": ["The plasma frequency is 3.91 eV along a, 2.74 along b and 2.58 normal to the ab plane, with a root mean square of 3.13. On their own k-mesh, these sums have 0.78 states per eV and atom at the Fermi level.", "The resistivity times λ is 10.1 × 10⁻¹⁶ Ω m² at 3° from a, 19.3 along b and 22.0 at 3° from the normal to the ab plane, with a harmonic mean of 15.3.", "The remaining notes are on the crystal's structure and ground state.", "The crystal's relaxation began in space group Cmcm with 8 atoms in the primitive cell, and didn't keep that symmetry."]}, "run_times": {"this_property": ["r²SCAN single point with band energies, 12 runs (16 atoms, 384 k-points, spin-polarised): from 43 s (bands at 87 k-points) to 3.0 min (bands at 308 k-points) on 16 vCPUs, summing to 18 min.", "BoltzTraP2, band interpolation and Boltzmann transport, 4 runs (16 atoms, 22 bands): from 5 s (87 irreducible k-points) to 19 s (1,540 irreducible k-points) on 4 vCPUs (AMD EPYC), summing to 37 s.", "Together these used 4.7 vCPU-hours."]}}